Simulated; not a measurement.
{"formula": "Y2MgCo2", "space_group": "C2/c", "property": "magnetocrystalline anisotropy and orbital moments", "method": {"name": "r²SCAN with spin–orbit coupling, in the projected form, by second variation, summed by tetrahedra, without the spins' canting", "program": "dft", "known_error": "On 20 ferromagnetic metals in our tests, given their measured structures and orders, it had the measured easy direction for 16 and the anisotropy constant within a factor of two for 10, but another order can reverse its sign. r²SCAN has no unique form for spins that can tilt. On 60 random magnets with small cells, in the DFT code but with smearing, older PAW data and coarser k-meshes, the spin–orbit part in its multicollinear form, which we trust less, differed from the projected form's by a median of 21%, and had the other sign for 6."}, "notes": ["The anisotropy is for 0 K, and includes the dipolar energy. We haven't tested the orbital moments against measurements.", "The remaining notes are on the crystal's structure and ground state.", "r²SCAN puts the magnetic metals Cr, Fe and Co too low in energy beside many of their compounds, so one that has been made can seem unstable, most of all where that element is among its competing phases.", "r²SCAN can give a metal moments that are too large, or that the real one lacks, and can choose the wrong order."], "caution": "The crystal's structure or ground state is in some doubt; see the notes after the results.", "values": {"anisotropy_constant_MJ_per_m3": 0.23, "anisotropy_energy_meV_per_magnetic_atom": 0.074, "easy_axis": "[0.49 0 1]", "hard_axis": "[1 0 −0.65]", "direction_is_clear_of_the_k_point_error": true, "orbital_moments_μB": {"spins along [0.49 0 1]": {"Y": -0.015, "Co": 0.068}, "spins along b": {"Y": -0.002, "Co": 0.068}}}, "structure": {"cell": {"a": 10.118, "b": 5.549, "c": 7.579, "beta": 104.2}, "sites": [["Y", "8f", 0.149, 0.1422, 0.1468], ["Mg", "4e", 0, 0.6212, 0.25], ["Co", "8f", 0.1553, 0.3405, 0.5071]], "relaxed_in": "r²SCAN", "starting_structure": "a calculated one from the Alexandria database"}, "ground_state": {"method": "r²SCAN", "program": "dft", "energy_above_hull_meV_per_atom": 82, "magnetic_order": "antiferromagnetic"}, "notes_on_the_results": {"notes": ["In the calculated order, spins are parallel out to 3.59 Å, and opposed in all of the Co–Co pairs at 4.18 Å and in all at 4.37 Å. The real crystal's pattern can be another.", "Spin–orbit coupling is added to the collinear state by second variation. In r²SCAN the spin moments within atomic spheres are Y ±0.11, Co ±1.40 μB.", "The easiest direction is [0.49 0 1]. Spins along b cost 0.074 meV per magnetic atom more, and along [1 0 −0.65], the hardest, 0.083. The barrier between the first two is K = 0.230 MJ/m³, to within about 0.012 from the k-points and how they are summed.", "In meV per magnetic atom, the energy along b less that along [0.49 0 1] is made of +0.075 from spin–orbit coupling in second variation with smearing, −0.001 from removing the smearing and +0.000 from the dipolar fields between the atoms (without a sample's shape). Half the change in each element's spin–orbit energy is Y +0.005, Mg +0.001, Co +0.068. That splits what two elements cause together equally between them, and would add up to the first part if second order were exact.", "Orbital moments are means over a site's atoms, projected on orthogonalised (Löwdin) atomic orbitals, in second variation, and positive where parallel to the atom's spin.", "The dipolar part is summed over the spin density of the run without spin–orbit coupling. It leaves out each atom's field on itself, taking an atom to be all the points that lie nearest to it.", "In its projected form, r²SCAN sees the spin density only along the direction that is being tested, so a tilt of the spins away from that direction has no exchange field. Symmetry lets the spins cant when they lie along some of these directions. The projected form leaves out the energy of that canting, which can exceed the whole anisotropy, and reverse its sign.", "The finest k-mesh has 1,568 points. The directions' energies are summed on it by tetrahedra, which have no smearing but converge more slowly with the k-mesh. The density, the spin and orbital moments and the elements' shares have a Gaussian smearing of 0.1 eV. The PAW data and the cutoff, of 561 eV, are the defaults of the DFT code.", "The remaining notes are on the crystal's structure and ground state.", "Another structure of this formula, one built by analogy with a form of Y₂Co₂Cd, in space group Cmmm, lies 78 meV per atom below the crystal."]}, "run_times": {"this_property": ["r²SCAN single point (10 atoms, 196 k-points, spin-polarised): 62 s on 8 vCPUs (Intel Xeon).", "NumPy and SciPy, dipolar sum over the spin density: 6 s on 8 vCPUs (Intel Xeon).", "r²SCAN single point with force-theorem magnetic anisotropy, continued from the converged state (10 atoms, 196 k-points, 1,568-point k-mesh for the non-self-consistent bands, spin-polarised): 8.9 min on 8 vCPUs (Intel Xeon).", "Together these used 81 vCPU-minutes."]}}